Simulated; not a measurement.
{"formula": "NH4CsF2", "space_group": "Pnma", "property": "phonon spectrum", "method": {"name": "harmonic phonons by finite displacements in r²SCAN", "program": "The DFT code for the forces and phonopy 4.13 for the interpolation, with our own scripts for the force constants and sums", "known_error": "In our tests of r²SCAN on insulators without moments, the highest optical frequency at Γ, without any longitudinal shift, was typically 1.3% from the measured one (91 crystals) and the entropy at 298 K 1.2% (62), with nine in ten within about 6 and 4%, but one soft polar mode was 30% too low."}, "notes": ["The force constants are from frozen waves at 8 distinct wavevectors, on a superlattice that is at least 8 Å across.", "The LO–TO splitting is from Born charges and ε∞ found by perturbation theory with r²SCAN.", "The optical frequencies at Γ are without the shift of the longitudinal modes.", "On a superlattice under 10 Å across the displacements may be off by 5% or more, since it has few of the long waves on which they rest.", "The sums over the modes are given whether or not the crystal survives to each temperature, and leave out anharmonicity and thermal expansion.", "An instability between the calculated wavevectors could be missed, as could a weak one to a uniform strain.", "The Debye temperature is that of a Debye spectrum with the same mean frequency, and can lie far from the usual one, which rests on the sound waves.", "The dispersion's lines are in the reciprocal axes of the conventional cell, and run from Γ up to the wave that doubles the primitive cell. A point with * is interpolated, which is least sure for the lowest branches, and can make a real mode imaginary. At ζ = 0 the longitudinal modes have their shift for that direction. On a superlattice under 10 Å across, a low mode with * can be off by half or more, as one was in our test of HfVGe. Only the lowest and the highest modes are listed, and … stands for the rest.", "Wavevectors q are in the reciprocal axes of the conventional cell.", "The remaining notes are on the crystal's structure and ground state.", "The gap in r²SCAN is typically 20 to 30% too narrow, by our tests."], "values": {"has_imaginary_modes": false, "highest_frequency_cm-1": 3269, "optical_frequencies_at_gamma_cm-1": [32, 36, 40, 43, 47, 53, 54, 54, 58, 81, 81, 82, 84, 84, 86, 86, 100, 100, 100, 101, 107, 107, 107, 115, 115, 124, 140, 176, 177, 180, 182, 204, 214, 262, 262, 263, 263, 292, 292, 300, 302, 309, 334, 365, 397, 528, 529, 543, 545, 577, 580, 581, 584, 658, 660, 662, 663, 1421, 1427, 1443, 1454, 1517, 1519, 1523, 1526, 1580, 1587, 1588, 1591, 1737, 1741, 1747, 1752, 1782, 1782, 1790, 1791, 2828, 2830, 2854, 2871, 2871, 2871, 2871, 2900, 2984, 2988, 2999, 3024, 3240, 3248, 3250, 3253], "highest_longitudinal_frequency_at_gamma_cm-1": 3269, "frequencies_at_zone_boundary_cm-1": {"q = (0, 0, 1/2)": [18, 18, 21, 21, 37, 37, 46, 46, 55, 55, 55, 55, 84, 84, 85, 85, 85, 85, 91, 91, 100, 100, 104, 104, 107, 107, 120, 120, 134, 134, 170, 170, 194, 194, 214, 214, 262, 262, 263, 263, 293, 293, 302, 302, 344, 344, 408, 408, 529, 529, 545, 545, 578, 578, 583, 583, 659, 659, 662, 662, 1426, 1426, 1450, 1450, 1518, 1518, 1524, 1524, 1588, 1588, 1591, 1591, 1738, 1738, 1750, 1750, 1782, 1782, 1791, 1791, 2829, 2829, 2871, 2871, 2871, 2871, 2901, 2901, 2986, 2986, 3026, 3026, 3243, 3243, 3258, 3258], "q = (1/2, 0, 1/2)": [31, 31, 34, 34, 39, 39, 43, 43, 57, 57, 57, 57, 82, 82, 83, 83, 87, 87, 88, 88, 103, 103, 106, 106, 110, 110, 119, 119, 148, 148, 154, 154, 198, 198, 219, 219, 262, 262, 263, 263, 301, 301, 310, 310, 344, 344, 353, 353, 536, 536, 537, 537, 579, 579, 583, 583, 659, 659, 662, 662, 1429, 1429, 1449, 1449, 1520, 1520, 1522, 1522, 1585, 1585, 1590, 1590, 1739, 1739, 1749, 1749, 1782, 1782, 1789, 1789, 2840, 2840, 2871, 2871, 2871, 2871, 2873, 2873, 2986, 2986, 3014, 3014, 3247, 3247, 3261, 3261], "q = (1/2, 0, 0)": [32, 32, 33, 33, 41, 41, 42, 42, 50, 50, 64, 64, 81, 81, 85, 85, 86, 86, 94, 94, 103, 103, 106, 106, 107, 107, 115, 115, 145, 145, 156, 156, 198, 198, 225, 225, 262, 262, 263, 263, 291, 291, 313, 313, 344, 344, 356, 356, 536, 536, 537, 537, 579, 579, 582, 582, 659, 659, 662, 662, 1427, 1427, 1449, 1449, 1520, 1520, 1522, 1522, 1584, 1584, 1591, 1591, 1739, 1739, 1749, 1749, 1782, 1782, 1789, 1789, 2840, 2840, 2871, 2871, 2871, 2871, 2873, 2873, 2984, 2984, 3014, 3014, 3248, 3248, 3261, 3261], "q = (1/2, 1/2, 0)": [44, 44, 44, 44, 52, 52, 52, 52, 72, 72, 72, 72, 84, 84, 84, 84, 96, 96, 96, 96, 117, 117, 117, 117, 134, 134, 134, 134, 145, 145, 145, 145, 204, 204, 204, 204, 273, 273, 273, 273, 296, 296, 296, 296, 325, 325, 325, 325, 530, 530, 530, 530, 600, 600, 600, 600, 693, 693, 693, 693, 1423, 1423, 1423, 1423, 1545, 1545, 1545, 1545, 1561, 1561, 1561, 1561, 1758, 1758, 1758, 1758, 1769, 1769, 1769, 1769, 2823, 2823, 2823, 2823, 2931, 2931, 2931, 2931, 3001, 3001, 3001, 3001, 3238, 3238, 3238, 3238], "q = (1/2, 1/2, 1/2)": [45, 45, 45, 45, 52, 52, 52, 52, 72, 72, 72, 72, 84, 84, 84, 84, 97, 97, 97, 97, 118, 118, 118, 118, 131, 131, 131, 131, 148, 148, 148, 148, 204, 204, 204, 204, 273, 273, 273, 273, 296, 296, 296, 296, 326, 326, 326, 326, 531, 531, 531, 531, 601, 601, 601, 601, 693, 693, 693, 693, 1422, 1422, 1422, 1422, 1545, 1545, 1545, 1545, 1561, 1561, 1561, 1561, 1758, 1758, 1758, 1758, 1769, 1769, 1769, 1769, 2824, 2824, 2824, 2824, 2932, 2932, 2932, 2932, 3001, 3001, 3001, 3001, 3239, 3239, 3239, 3239], "q = (0, 1/2, 1/2)": [47, 47, 50, 50, 53, 53, 55, 55, 70, 70, 76, 76, 84, 84, 84, 84, 96, 96, 98, 98, 111, 111, 116, 116, 117, 117, 134, 134, 140, 140, 167, 167, 191, 191, 207, 207, 266, 266, 293, 293, 294, 294, 295, 295, 304, 304, 342, 342, 523, 523, 537, 537, 600, 600, 603, 603, 693, 693, 694, 694, 1416, 1416, 1427, 1427, 1544, 1544, 1547, 1547, 1560, 1560, 1562, 1562, 1756, 1756, 1759, 1759, 1767, 1767, 1768, 1768, 2814, 2814, 2830, 2830, 2928, 2928, 2933, 2933, 3002, 3002, 3003, 3003, 3233, 3233, 3243, 3243], "q = (0, 1/2, 0)": [48, 48, 50, 50, 53, 53, 54, 54, 70, 70, 76, 76, 84, 84, 85, 85, 94, 94, 101, 101, 110, 110, 116, 116, 125, 125, 129, 129, 140, 140, 162, 162, 196, 196, 205, 205, 266, 266, 293, 293, 293, 293, 294, 294, 309, 309, 341, 341, 523, 523, 537, 537, 600, 600, 603, 603, 692, 692, 694, 694, 1416, 1416, 1427, 1427, 1544, 1544, 1547, 1547, 1559, 1559, 1562, 1562, 1755, 1755, 1762, 1762, 1764, 1764, 1769, 1769, 2814, 2814, 2830, 2830, 2928, 2928, 2933, 2933, 3003, 3003, 3003, 3003, 3233, 3233, 3243, 3243]}, "dispersion_cm-1": {"(ζ, 0, 0)": {"ζ = 0": [0, 0, 0, 32, 36, 40, 43, 47, 53, 54, 54, 58, 81, 81, 84, 84, 86, "…", 3028, 3240, 3250, 3253, 3269], "ζ = 1/4*": [15, 17, 31, 38, 38, 40, 41, 44, 49, 56, 59, 59, 80, 80, 83, "…", 3023, 3243, 3250, 3256, 3266], "ζ = 1/2": [32, 32, 33, 33, 41, 41, 42, 42, 50, 50, 64, 64, 81, 81, 85, 85, 86, 86, 93, 93, 103, 103, 106, 106, 107, 107, 115, 115, 145, 145, "…", 2873, 2873, 2984, 2984, 3014, 3014, 3248, 3248, 3261, 3261]}, "(0, ζ, 0)": {"ζ = 0": [0, 0, 0, 32, 36, 40, 43, 47, 53, 54, 54, 58, 81, 81, 82, 84, 84, "…", 3024, 3240, 3248, 3250, 3253], "ζ = 1/4*": [29, 30, 38, 40, 47, 47, 51, 54, 56, 60, 62, 63, 78, 80, 82, "…", 3003, 3236, 3238, 3246, 3248], "ζ = 1/2": [48, 48, 50, 50, 53, 53, 54, 54, 70, 70, 76, 76, 84, 84, 85, 85, 94, 94, 101, 101, 110, 110, 116, 116, 125, 125, 129, 129, 140, 140, "…", 2933, 2933, 3003, 3003, 3003, 3003, 3233, 3233, 3243, 3243]}, "(0, 0, ζ)": {"ζ = 0": [0, 0, 0, 32, 36, 40, 45, 47, 53, 54, 54, 58, 81, 81, 82, 84, 86, "…", 3027, 3240, 3248, 3253, 3261], "ζ = 1/4*": [9, 11, 17, 29, 30, 43, 46, 48, 49, 54, 55, 58, 82, 83, 83, "…", 3027, 3241, 3246, 3256, 3261], "ζ = 1/2": [18, 18, 21, 21, 37, 37, 46, 46, 55, 55, 55, 55, 84, 84, 85, 85, 85, 85, 91, 91, 100, 100, 104, 104, 107, 107, 120, 120, 134, 134, "…", 2901, 2901, 2986, 2986, 3026, 3026, 3243, 3243, 3258, 3258]}}, "density_of_states": {"bin_width_cm-1": 200, "percent_of_modes": [36, 14, 8, 5, 0, 0, 0, 12, 8, 0, 0, 0, 0, 0, 10, 2, 4]}, "mean_frequency_cm-1": 987, "mean_frequency_by_element_cm-1": {"Cs": 57, "N": 620, "H": 1719, "F": 170}, "debye_temperature_of_the_mean_frequency_K": 1893, "widest_gap_cm-1": 1022, "branch_groups": [{"branches": 36, "range_cm-1": [0, 226], "kinetic_energy_percent": {"F": 50, "Cs": 33, "N": 13}}, {"branches": 12, "range_cm-1": [262, 415], "kinetic_energy_percent": {"F": 48, "N": 40, "H": 12}}, {"branches": 4, "range_cm-1": [523, 545], "kinetic_energy_percent": {"H": 94}}, {"branches": 4, "range_cm-1": [577, 603], "kinetic_energy_percent": {"H": 98}}, {"branches": 4, "range_cm-1": [658, 694], "kinetic_energy_percent": {"H": 99}}, {"branches": 4, "range_cm-1": [1414, 1454], "kinetic_energy_percent": {"H": 90, "N": 10}}, {"branches": 4, "range_cm-1": [1517, 1547], "kinetic_energy_percent": {"H": 91}}, {"branches": 4, "range_cm-1": [1559, 1594], "kinetic_energy_percent": {"H": 89, "N": 11}}, {"branches": 8, "range_cm-1": [1737, 1792], "kinetic_energy_percent": {"H": 100}}, {"branches": 8, "range_cm-1": [2814, 2948], "kinetic_energy_percent": {"H": 92}}, {"branches": 4, "range_cm-1": [2983, 3028], "kinetic_energy_percent": {"H": 94}}, {"branches": 4, "range_cm-1": [3233, 3269], "kinetic_energy_percent": {"H": 93}}], "zero_point_energy_meV_per_atom": 183.5, "vibrational_free_energy_meV_per_atom": {"50 K": 183, "100 K": 180, "200 K": 167, "298 K": 149, "600 K": 68, "1000 K": -81}, "vibrational_entropy_J_per_K_mol_atoms": {"50 K": 3.5, "100 K": 8.2, "200 K": 15.3, "298 K": 20.3, "600 K": 30.9, "1000 K": 40.2}, "isochoric_heat_capacity_J_per_K_mol_atoms": {"50 K": 5.1, "100 K": 8.5, "200 K": 11.8, "298 K": 13.5, "600 K": 16.8, "1000 K": 19.8}, "isochoric_specific_heat_at_298_K_J_per_g_K": 0.572, "mean_on_site_force_constant_N_per_m": {"Cs": 32, "N": 939, "H": 232, "F": 46}, "rms_displacement_along_one_axis_at_298_K_Å": {"Cs": 0.168, "N": 0.171, "H": 0.207, "F": 0.193}, "rms_displacement_along_one_axis_at_0_K_Å": {"Cs": 0.051, "N": 0.078, "H": 0.136, "F": 0.085}, "rms_displacement_by_axis_at_298_K_Å": {"Cs": {"a": 0.175, "b": 0.149, "c": 0.179}, "N": {"a": 0.173, "b": 0.164, "c": 0.174}, "H": {"a": 0.211, "b": 0.196, "c": 0.215}, "F": {"a": 0.211, "b": 0.181, "c": 0.187}}}, "structure": {"cell": {"a": 7.189, "b": 4.139, "c": 13.622}, "sites": [["Cs", "4c", 0.1084, 0.25, 0.1444], ["N", "4c", 0.3574, 0.25, 0.8934], ["H", "4c", 0.2658, 0.25, 0.8331], ["H", "4c", 0.4895, 0.25, 0.8639], ["H", "8d", 0.1698, 0.545, 0.4361], ["F", "4c", 0.1365, 0.25, 0.7398], ["F", "4c", 0.2593, 0.25, 0.4984]], "relaxed_in": "r²SCAN", "starting_structure": "a calculated one from the Materials Project"}, "ground_state": {"method": "r²SCAN", "program": "dft", "energy_above_hull_meV_per_atom": 0, "magnetic_order": "none"}, "notes_on_the_results": {"notes": ["The zone's boundary is listed only where a wave doubles the cell. The softest mode there has 73% of its kinetic energy on Cs and 18% on F, and moves the atoms mostly along a."]}, "run_times": {"this_property": ["r²SCAN single point (32 atoms, 48 k-points): 15 s on 4 vCPUs (AMD EPYC).", "r²SCAN single point, 125 runs: from 7 s (32 atoms, 48 k-points) to 24 s (64 atoms, 24 k-points) on 16 vCPUs (AMD EPYC), summing to 32 min.", "r²SCAN DFPT permittivity and Born charges with their ground state (32 atoms, 24 k-points, further k-points of its own for the field's response): 14 s on 16 vCPUs (AMD EPYC).", "phonopy, phonon spectrum and thermal properties from given force constants (32 atoms): 6 s on 4 vCPUs (AMD EPYC).", "phonopy, phonon density of states from given force constants (32 atoms): 4 s on 4 vCPUs (AMD EPYC).", "phonopy, phonon dispersion from given force constants (32 atoms): 2 s on 4 vCPUs (AMD EPYC).", "Together these used 8.7 vCPU-hours."]}}